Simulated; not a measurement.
{"material": "amorphous Zr₅₅Hf₁₉Si₁₆Ti₁₀ oxide", "family": "amorphous high-κ oxides", "design": {"base": "Zr", "second": "Ti", "second_percent": 10, "third": "Hf", "third_percent": 19, "fourth": "Si", "fourth_percent": 16, "nitrogen": 0}, "nominal_atomic_percent": {"Hf": 6.33, "O": 66.67, "Si": 5.33, "Ti": 3.33, "Zr": 18.33}, "method": "The learned potential PET-MAD-S 1.6 cooled 6 melts of about 100 atoms (starting temperature 3400 to 4200 K) at 74 to 93 K/ps, with its pressure corrected to DFT's, to 45% of their starting temperature, and then to 300 K in a few ps. r²SCAN+rVV10 then relaxed each glass's atoms and volume at 0 K. Springs kept the hot anions from pairing. So fast a quench leaves more disorder than a real glass has, and the composition may really crystallise or unmix. VASP then calculated the cells in r²SCAN+rVV10 at one k-point, without spin. A cell counts as relaxed if no force is over 0.15 eV/Å. A learned potential proposes how the ions follow a strain or a field, and directions in which it slides are pinned. That can leave one cell's modulus a fifth too high. The moduli are Voigt's averages, an upper bound. Neighbours are counted within 1.32 times the cation's usual distance to its three nearest anions, and their means are over the cations. The mean bond length averages each kind of bond's median. The formation energy is from the elements' crystals and molecules, whose runs had their own cutoff and k-meshes, with no correction. The electrons' responses are plain r²SCAN's. The spectrum is of independent electrons on a finer mesh, with the empty bands raised by HSE06's shift. Tauc's line is fitted where α is 30,000 to 200,000 per cm, and no gap is given where it ends well below the cells' lowest transitions. The index is at 633 nm, from ε∞ in a finite field, with that spectrum's dispersion.", "check_against_measurements": {"summary": "Against measurements on dense films and bulk glasses of oxides and oxynitrides, this method's mean error, and its root-mean-square error in a change, were: density 1% low and 5% (45 cases); Young's modulus 18% low and 21% (29 cases); index 1% high and 3% (34 cases); dielectric constant κ 3% low and 37% (76 cases); Tauc gap 13% low and 23% (31 cases, and 1 with no value). Over amorphous materials of all sorts, they were 1% high and 2% for 50 bond lengths, and 1% high and 13% for 53 coordination numbers. No formation energy or thermal conductivity was compared.", "properties": {"density": {"bar": "met", "least_change_taken_as_resolved": "12%"}, "Young's modulus": {"bar": "missed, with an error in a change of 21% (23% among films), against a bar of 11% and 64% for predicting no change", "least_change_taken_as_resolved": "26%"}, "refractive index": {"bar": "missed, with an error in a change of 4.1% among films, against a bar of 3.5% and 19% for predicting no change", "least_change_taken_as_resolved": "7%"}, "dielectric constant κ": {"bar": "missed, with an error in a change of 37% (45% among films), against a bar of 15% and 90% for predicting no change", "least_change_taken_as_resolved": "57%"}, "Tauc gap": {"bar": "missed, with an error in a change of 23%, against a bar of 9% and 39% for predicting no change", "least_change_taken_as_resolved": "26%"}, "mean bond length": {"bar": "missed, with an error in a change of 2.7% among films, against a bar of 2% and 22% for predicting no change", "least_change_taken_as_resolved": "4%"}, "mean coordination number": {"bar": "missed, with an error in a change of 13% (15% among films), against a bar of 10% and 69% for predicting no change", "least_change_taken_as_resolved": "17%"}}}, "known_limit": "In the comparison with measurements, five of nine films with much La or Zr had a calculated κ of 1.6 to 1.8 times the measured one, though two of LaLuO₃ had a third too little. So a rise in κ that comes from adding either may not be real.", "density_g_per_cm3": {"mean": 5.631, "standard_error": 0.065, "cells": 6}, "youngs_modulus_gpa": {"mean": 128.436, "standard_error": 2.813, "cells": 6}, "refractive_index": {"mean": 2.086, "standard_error": 0.023, "cells": 4}, "static_dielectric_constant": {"mean": 18.594, "standard_error": 1.035, "cells": 4}, "tauc_gap_ev": {"mean": 4.647, "standard_error": 0.089, "cells": 4}, "mean_coordination": {"mean": 6.065, "standard_error": 0.063, "cells": 6}, "mean_bond_length_angstrom": {"mean": 2.058, "standard_error": 0.005, "cells": 6}, "formation_energy_ev_per_atom": {"mean": -3.512, "standard_error": 0.01, "cells": 6}, "reuss_lower_bound_on_youngs_modulus_gpa": 105.75, "neighbours": {"Hf": {"O": {"number": 6.526, "median_distance_angstrom": 2.113}}, "O": {"Hf": {"number": 0.62, "median_distance_angstrom": 2.113}, "Si": {"number": 0.325, "median_distance_angstrom": 1.634}, "Ti": {"number": 0.268, "median_distance_angstrom": 1.923}, "Zr": {"number": 1.82, "median_distance_angstrom": 2.135}}, "Si": {"O": {"number": 4.062, "median_distance_angstrom": 1.634}}, "Ti": {"O": {"number": 5.35, "median_distance_angstrom": 1.923}}, "Zr": {"O": {"number": 6.618, "median_distance_angstrom": 2.135}}}, "spectrum": {"note": "Near and below the gap it includes the defect states that so fast a quench leaves.", "photon_energy_ev": [3.6, 4.1, 4.6, 5.1, 5.6, 6.1, 6.6, 7.1, 7.6], "epsilon_2": [0.0, 0.0, 0.027, 0.212, 0.893, 1.614, 2.856, 3.996, 4.699]}, "notes_on_the_results": {"remarks": ["HSE06's highest filled and lowest empty levels at Γ, which may be a defect's, lie 4.33, 4.70, 4.92, 4.71 eV apart in the cells. It puts the six levels on each side of the gap 1.24 eV further apart, on average, than r²SCAN does.", "Tauc's line is fitted to the cells' mean r²SCAN spectrum of independent electrons, raised by that much, where α is 30,000 to 200,000 cm⁻¹. α first reaches 10,000 cm⁻¹ at 4.90 eV and 100,000 cm⁻¹ at 5.65 eV.", "The cells' own indices are 2.132, 2.064, 2.033, 2.113, and those cells' mean density is 5.591 g/cm³."]}, "run_times": ["melt and quench on the learned potential PET-MAD-S 1.6 (with VASP's single points, to correct its pressure), 6 runs (99 to 102 atoms): 5,117 to 10,328 s each on 4 vCPUs (AMD EPYC, Intel Xeon).", "r²SCAN+rVV10 relaxation in VASP, 6 runs (99 to 102 atoms): 273 to 1,176 s each on 16 vCPUs (AMD EPYC, Intel Xeon).", "r²SCAN response to a field in VASP, 4 runs (99 to 102 atoms): 862 to 2,152 s each on 16 vCPUs (AMD EPYC, Intel Xeon).", "r²SCAN+rVV10 force constants in VASP, 4 runs (99 to 102 atoms): 499 to 1,205 s each on 16 vCPUs (AMD EPYC, Intel Xeon).", "r²SCAN+rVV10 elastic constants in VASP, 6 runs (99 to 102 atoms): 1,080 to 3,634 s each on 16 vCPUs (AMD EPYC, Intel Xeon).", "HSE06 levels in VASP, 4 runs (99 to 102 atoms): 255 to 412 s each on 16 vCPUs (AMD EPYC).", "r²SCAN optical spectrum in VASP, 4 runs (99 to 102 atoms): 500 to 934 s each on 16 vCPUs (AMD EPYC, Intel Xeon)."]}